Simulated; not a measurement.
{"formula": "Ta3V3C", "space_group": "Fd-3m", "property": "plasma frequency and Fermi velocity", "method": {"name": "r²SCAN", "program": "The DFT code and BoltzTraP2 26.3.1", "known_error": "In our tests on 28 metals, its plasma frequencies missed the measured ones by 13% in the median and were mostly too high, most of all in the magnets Fe and FeSn, at 1.7 and 2.6 times the measured."}, "notes": ["BoltzTraP2 interpolated the bands from 328 irreducible k-points. The sums over the Fermi surface are at 300 K, without spin–orbit coupling. The plasma frequency is Drude's, unscreened. All electrons are taken to have one mean free path λ, which isn't calculated. Correlations that make electrons heavier are left out."], "structure": {"origin_choice": 2, "cell": {"a": 11.684}, "sites": [["Ta", "48f", 0.4356, 0.125, 0.125], ["V", "16c", 0, 0, 0], ["V", "32e", 0.2054, 0.2054, 0.2054], ["C", "16d", 0.5, 0.5, 0.5]], "relaxed_in": "r²SCAN", "starting_structure": "a calculated one from the Alexandria database"}, "values": {"plasma_frequency_eV": 1.79, "rms_fermi_velocity_1e5_m_per_s": 1.39, "resistivity_times_mean_free_path_1e-16_ohm_m2": 24.1}, "ground_state": {"method": "r²SCAN", "program": "dft", "energy_above_hull_meV_per_atom": 22, "magnetic_order": "none"}, "notes_on_the_results": {"notes": ["On their own k-mesh, these sums have 0.91 states per eV and atom at the Fermi level."]}, "run_times": {"this_property": ["r²SCAN single point with band energies, 9 runs (28 atoms, 5×5×5 k-mesh): from 12 s (bands at 16 k-points) to 80 s (bands at 320 k-points) on 16 vCPUs (AMD EPYC), summing to 7.4 min.", "BoltzTraP2, band interpolation and Boltzmann transport, 5 runs (28 atoms, 13 bands): from 4 s (16 irreducible k-points) to 13 s (328 irreducible k-points) on 4 vCPUs (AMD EPYC), summing to 31 s.", "Together these used 2.0 vCPU-hours."]}}